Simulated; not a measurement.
{"formula": "PdS2", "space_group": "Pbca", "property": "point defect", "of": {"defect": "Cl on S's site"}, "method": {"name": "r²SCAN+rVV10 supercell at one k-point, searched from several starting structures in PBEsol, corrected for its size, and set against HSE06's band edges", "program": "VASP 6.6.1, with our DFT code for the band edges and the permittivity, and pydefect 0.10.1 for the correction", "known_error": "Twenty donors' levels were 0.15 eV from measured ones on average, but the seven deeper than 0.1 eV were 0.4 off and the worst 1.4; formation energies were 0.5 eV off for Schottky and Frenkel pairs, nearly all in halides, and a like calculation of neutral oxygen vacancies was 0.8 eV off; those tests had no host whose gap r²SCAN closes."}, "notes": ["This method can miss carriers that trap themselves on low-spin Co in its oxides, so it may miss one on Pd here, and a shallow level may in truth be deep.", "Cl₂ is taken as no richer than at 1000 K and 1 bar, and all else is at 0 K.", "Only the nearest neighbours are listed, so longer bonds may be left out."], "caution": "Some of these results are doubtful; see the notes after them.", "values": {"host_band_gap_eV": 0.86, "stable_charges": null, "transition_levels": [{"charges": "0/-1", "above_valence_band_eV": null, "below_conduction_band_eV": null}], "formation_energy_with_fermi_level_at_valence_band_top_eV": {"0": null, "-1": 2.02}, "formation_energy_with_fermi_level_in_mid_gap_eV": null, "growth_for_these_energies": {"favours_the_defect": "most", "chemical_potentials_from_elements_at_0_K_eV": {"Cl": -1.2, "S": -0.09}, "in_equilibrium_with": ["Cl₂ gas at 1000 K and 1 bar", "solid PdS from the Materials Project"]}}, "structure": {"cell": {"a": 5.479, "b": 5.562, "c": 7.511}, "sites": [["Pd", "4a", 0, 0, 0], ["S", "8c", 0.1049, 0.1104, 0.4175]], "relaxed_in": "r²SCAN+rVV10", "starting_structure": "a measured one from the Crystallography Open Database"}, "ground_state": {"method": "r²SCAN+rVV10", "program": "our DFT code", "energy_above_hull_meV_per_atom": 0, "magnetic_order": "none"}, "notes_on_the_results": {"notes": ["Charges from +1 to −3 were calculated, in a supercell of 48 atoms whose images lie 10.8 Å apart. There, at one mean-value k-point, away from Γ, VASP relaxed 16 defect structures with PBEsol, and then, with r²SCAN+rVV10, the best at each charge that the defect held. A relaxation stops, often at its first step in the second functional, once it is predicted to gain under 4 meV more in the first or 8 meV in the second, and that gain is counted. One that runs out of steps may have up to 50 meV left. The size correction (after Kumagai and Oba) uses a static permittivity of 6.8 to 16.5 by axis. That permittivity may not be converged.", "Aligned by the mean electrostatic potential, HSE06's valence-band top lies 0.53 eV below r²SCAN+rVV10's, and its conduction-band bottom 0.26 eV above r²SCAN+rVV10's, whose gap is 0.07 eV with the supercell's settings. Unless it is said below, a deep level stays put while those edges move, so its depth changes by that edge's shift.", "At a charge of −1, it has 2 Pd at 2.36 to 2.38 Å, where S had 1 S at 2.09 Å and 2 Pd at 2.33 Å, and lies 0.4 Å off the site.", "By a count of its electrons it could be a donor, but no run at a positive charge gave a state that is counted. r²SCAN's valence band lies above HSE06's, and may cover a donor level. So any level near that band may be wrong, and a positive charge may be stable. The hole at a charge of 0 may then be deep, so that charge's energy and levels aren't settled. That charge may be the lowest in mid-gap, so the energy there isn't settled.", "These numbers aren't settled, and are only for information. The charges that came out stable are 0 and −1. With the Fermi level at the valence-band top, the formation energy came out at 1.96 eV at a charge of 0. Counted from the valence-band top, the runs put the level (0/−1) at 0.06 eV. In mid-gap the formation energy came out at 1.59 eV.", "With the Fermi level at the valence-band top, the formation energy is 5.03 eV at a charge of −3. By these runs that charge is never stable, and in a larger cell the defect may not keep it.", "The remaining notes are on the crystal's structure and ground state.", "Learned potentials relaxed some other structures of this formula and put them higher, and DFT didn't calculate them, so one may still be lower.", "In r²SCAN+rVV10, a gap as narrow as this crystal's is often half the real one, or less."]}, "run_times": {"this_property": ["Our DFT code, r²SCAN single point, 2 runs (12 atoms): 6 s (36 k-points) and 14 s (200 k-points) on 4 vCPUs (Intel Xeon).", "Our DFT code, r²SCAN single point with band energies, 3 runs (12 atoms, 96 k-points): from 10 s (bands at 4 k-points) to 24 s (bands at 117 k-points) on 4 vCPUs (Intel Xeon 6975P-C), summing to 47 s.", "Our DFT code, r²SCAN single point with band energies (12 atoms, 96 k-points, bands at 16 k-points): 3 s on one H100 GPU.", "Our DFT code, HSE06 single point with band energies (12 atoms, 64 k-points, bands at 4 k-points): 50 s on 16 vCPUs (AMD EPYC).", "Our DFT code, HSE06 single point (12 atoms, 64 k-points): 26 s on 16 vCPUs (AMD EPYC).", "Our DFT code, r²SCAN DFPT Γ-point phonons, permittivity and Born charges with their ground state (12 atoms, 96 k-points, further k-points of its own for the field's response): 5 s on one H100 GPU.", "pydefect, finite-size charge corrections, 16 runs: 2 to 3 s each on 4 vCPUs (Intel Xeon), summing to 36 s.", "Its runs, timed or not, include those on the perfect crystal, and any on an element, but not those behind its hull of competing phases."]}}